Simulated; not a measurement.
{"formula": "Cs2RhU3O12", "space_group": "R-3m", "property": "relaxed structure and formation energy", "method": {"name": "r²SCAN", "program": "dft", "known_error": "On compounds of Pa to Cm in our tests, with or without rVV10, it missed over 50 measured formation enthalpies by 0.07 to 0.08 eV per atom and 147 volumes by 2.2% on average. Its competing phases and elements may have used any of our builds. Put on one zero, their energies agreed within 0.13 meV per atom in nine of ten, but about one magnetic run in fifty ended in another state."}, "notes": ["A learned potential took the relaxation's first steps, and DFT finished it. No distortion of lower symmetry was looked for, except any that an order of spins or orbitals brings, so the crystal may be unstable against one.", "The values with spin–orbit coupling rest on a further run, with no atom moved and the spins started along c. All the others leave it out. With Pa to Cm we haven't tested the coupling's effect on the formation energy against measurement, and it can differ much between functionals and between programs.", "The hull is built from a list of measured and predicted phases of these elements, in the same method. Most of those were relaxed by a learned potential and then loosely by DFT, which in a few left the potential's cell as it was.", "In our tests the cohesive energies of 22 transition metals missed by 0.4 eV per atom on average, and a compound carries its elements' errors in proportion.", "In our tests the cohesive energies of Th to Cm missed by up to 1 eV per atom.", "A label such as O1 counts that element's sites, in the structure's order.", "The formation energy is relative to bcc Cs, fcc Rh, α-U and O₂ molecules.", "Our list of phases has no other structure of this formula, so none was compared.", "Uranium has no stable isotope, so this crystal is radioactive.", "Its gap is called direct or indirect in the zone of the magnetic cell, which is twice as large as the crystal's primitive cell and folds its bands.", "The magnetic orders were compared without spin–orbit coupling, which is strong on Rh, and can change which is lowest.", "r²SCAN can choose the wrong magnetic order, or give one to a crystal that really has none."], "caution": "Some of these results are doubtful; see the notes after them.", "values": {"formation_energy_eV_per_atom": -2.712, "energy_above_hull_meV_per_atom": 34, "cohesive_energy_eV_per_atom": 5.89, "band_gap_eV": 0.28, "gap_is_direct": false, "least_direct_gap_eV": 0.35, "density_g_per_cm3": 6.58, "volume_Å3_per_atom": 17.88, "magnetic_order": "antiferromagnetic", "kind_of_order_is_decided_in_this_method": true, "net_moment_μB_per_formula_unit": 0.0, "formation_energy_with_spin_orbit_eV_per_atom": -2.758, "band_gap_with_spin_orbit_eV": 0.26, "dimensions_of_bonding": 3, "is_polar": false, "nearest_neighbours_Å": {"Rh–O": 1.97, "U–O": 2.0, "Cs–O": 3.34}, "neighbours": {"Cs": "9 O (3 at 3.34, 3 at 3.43 and 3 at 3.62 Å) [9 more O at 3.98 to 4.01 Å]", "Rh": "6 O at 1.97 Å [RhO₆ octahedron]", "U": "6 O (2 at 2.00 and 4 at 2.12 Å) [UO₆ octahedron]", "O1": "1 Rh at 1.97 Å, 1 U at 2.00 Å and 1 Cs at 3.43 Å", "O2": "2 U at 2.12 Å (137° apart) and 2 Cs at 3.34 and 3.62 Å"}, "shortest_distances_of_other_pairs_Å": {"Rh–U": 3.76, "U–U": 3.94}, "lowest_mixture_of_other_formulas": [{"formula": "Cs4U5O17", "space_group": "Pbcn", "share_of_atoms": 0.722, "formation_energy_eV_per_atom": -3.082}, {"formula": "RhO2", "space_group": "P4_2/mnm", "share_of_atoms": 0.167, "formation_energy_eV_per_atom": -0.956, "structure_is_from": "the Materials Project"}, {"formula": "UO3", "space_group": "I4/mmm", "share_of_atoms": 0.111, "formation_energy_eV_per_atom": -3.24, "structure_is_from": "our own calculations"}], "energy_above_that_mixture_meV_per_atom": 34}, "structure": {"cell": {"a": 7.881, "c": 17.955}, "sites": [["Cs", "6c", 0, 0, 0.3717], ["Rh", "3a", 0, 0, 0], ["U", "9d", 0.5, 0, 0.5], ["O", "18h", 0.1192, 0.8808, 0.9386], ["O", "18h", 0.127, 0.873, 0.1949]], "relaxed_in": "r²SCAN", "before_relaxation": {"source": "a calculated one from the Alexandria database", "space_group": "R-3m", "cell": {"a": 7.936, "c": 18.2}, "sites": [["Cs", "6c", 0, 0, 0.372], ["Rh", "3a", 0, 0, 0], ["U", "9d", 0.5, 0, 0.5], ["O", "18h", 0.1197, 0.8803, 0.9379], ["O", "18h", 0.1268, 0.8732, 0.1941]]}}, "notes_on_the_results": {"notes": ["Through its 6 O, Rh shares corners with 6 U. Through its 6 O, U shares corners with 2 Rh and 4 U (U–O–U 137°). That count leaves out Cs.", "A distortion to a lower symmetry shifts atoms by up to 0.04 Å, which is averaged out in the structure that is given. Before that averaging, Rh has 6 O (4 at 1.95 and 2 at 2.00 Å).", "Spin–orbit coupling changes the gap by at most a third, and on average narrows the direct gaps by under a third of the least one, so the bands are taken not to be inverted by it. Its band edges weren't searched for again with spin–orbit coupling, so its gap with that may be too wide.", "Without a U, the gap in r²SCAN of a compound with moments on an open d shell can be several times too narrow."]}, "run_times": {"relaxation_and_ground_state": ["The learned potential PET-OMat, first guess at the structure, which DFT may not use (18 atoms): 9 s on 4 vCPUs (AMD EPYC).", "r²SCAN single point, 4 runs (18 atoms): from 16 s (108 k-points, light settings) to 57 s (4×4×4 k-mesh, spin-polarised, light settings) on 4 vCPUs (Intel Xeon), summing to 2.5 min.", "r²SCAN single point, 20 runs (spin-polarised): from 12 s (18 atoms, 128 k-points, light settings) to 2.2 min (36 atoms, 200 k-points) on 16 vCPUs (Intel Xeon), summing to 15 min.", "r²SCAN relaxation, 4 runs (spin-polarised): from 1.8 min (18 atoms, 5×5×5 k-mesh, 5 steps) to 7.3 min (18 atoms, 5×5×5 k-mesh, 16 steps) on 16 vCPUs (Intel Xeon), summing to 17 min.", "r²SCAN single point with band energies, 4 runs (36 atoms, spin-polarised): from 1.8 min (24 k-points, bands at 13 k-points) to 4.4 min (75 k-points, bands at 145 k-points) on 16 vCPUs (Intel Xeon), summing to 11 min.", "r²SCAN+SOC single point with band energies (36 atoms, 24 k-points, bands at 13 k-points): 4.0 min on 16 vCPUs (Intel Xeon).", "Together these used 13 vCPU-hours."]}}